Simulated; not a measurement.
{"formula": "GeSe", "space_group": "Pnma", "property": "refractive index and optical absorption", "method": {"name": "r²SCAN+rVV10 by independent particles, moved to HSE06's gap, without excitons, local fields, phonons or spin–orbit coupling", "program": "dft", "known_error": "In our tests on 54 crystals with direct gaps over 1.2 eV, it missed the refractive index measured below the gap by 3% on average, while Abbe numbers were about a quarter too high, and absorption near the edge was often only half the measured."}, "notes": ["Local fields would lower the index and the absorption most for light polarised perpendicular to its layers. In our tests on four layered semiconductors, that index less the one within the layers was 0.2 to 0.6 too high, so a large birefringence may be half the real one, and a small one many times too small or of the wrong sign.", "The onsets share the error of HSE06's gap. In our tests on 150 semiconductors to which it gave 1 to 4 eV, HSE06 missed the measured gap by 0.3 eV on average, and was up to about 1 eV too narrow in ionic ones.", "The remaining notes are on the crystal's structure and ground state.", "A real form can lie above another if it is made at high pressure or temperature. DFT can also misrank two forms, as r²SCAN puts rutile above anatase, and hcp Co above bcc."], "caution": "Some of these results are doubtful; see the notes after them.", "structure": {"cell": {"a": 10.957, "b": 3.798, "c": 4.547}, "sites": [["Ge", "4c", 0.1242, 0.25, 0.1164], ["Se", "4c", 0.3518, 0.25, 0.9896]], "relaxed_in": "r²SCAN+rVV10", "starting_structure": "a measured one from the Crystallography Open Database"}, "values": {"refractive_index_at_long_wavelengths": 3.52, "electronic_permittivity": 12.4, "refractive_index_at_589_nm": 4.5, "refractive_index_at_589_nm_by_polarisation": {"along a": 4.71, "along b": 4.48, "along c": 4.32}, "birefringence_at_long_wavelengths": 0.092, "birefringence_at_589_nm": 0.383, "abbe_number": null, "onset_of_direct_absorption_at_1_per_μm_eV": 1.86, "onset_above_band_gap_eV": 0.5, "onset_of_direct_absorption_at_10_per_μm_eV": 2.17, "direct_absorption_at_589_nm_per_μm": 8.1, "efficiency_of_an_ideal_solar_cell_0.5_μm_thick_by_direct_absorption_percent": 20.4}, "measured": ["Measured: refractive index 4.25 (at 589 nm)."], "ground_state": {"method": "r²SCAN+rVV10", "program": "dft", "energy_above_hull_meV_per_atom": 29, "magnetic_order": "none"}, "notes_on_the_results": {"notes": ["Every transition is moved up by 0.32 eV, which makes the least direct gap 1.36 eV, as in HSE06. That is also its band gap.", "The transition across r²SCAN+rVV10's least direct gap, at Γ, is weak: its Kane energy 2|p|²/m is 0.09 eV, as a mean over polarisations (0.00 along a, 0.00 along b and 0.26 along c). The first transition at that point whose mean Kane energy is 1 eV or more lies 0.97 eV higher.", "Direct absorption that is under 1 per μm, but can still matter in a thick piece, begins at the least direct gap of 1.36 eV.", "Some polarisation reaches 1 per μm at 1.82 eV, and at 2.14 eV all of them do, a spread of 0.32 eV. By axis, it is first reached at 1.92 eV along a, 2.14 eV along b and 1.82 eV along c.", "Up to 8 eV, the mean ε₂, smoothed, has a peak of 21 at 4.3 eV.", "Light of 589 nm lies above the direct gap, so the index there is the real part of a complex one, which we haven't tested and which can change fast with the wavelength. The mean index rises by 0.3162 from 656 to 486 nm, for an Abbe number of 11.1, which doesn't count, since the crystal absorbs at or near those wavelengths.", "Sunlight (AM1.5G) offers 34.5 mA/cm² above the band gap of 1.36 eV, of which a film 500 nm thick on a mirror, with no reflection at its front, absorbs 21.2. With only the radiative loss of a perfect absorber with that gap, a film's efficiency would be 20.4%.", "The remaining notes are on the crystal's structure and ground state.", "The crystal lies 29 meV per atom above another structure of this formula, one from Alexandria in space group R-3m.", "At its size, the gap in r²SCAN+rVV10 is typically 20 to 40% too narrow, by our tests, and can be under half the real one."]}, "run_times": {"this_property": ["HSE06 single point with band energies (8 atoms, 108 k-points, bands at 3 k-points): 1.8 min on 16 vCPUs (AMD EPYC).", "r²SCAN+rVV10 single point with independent-particle optics, 2 runs (8 atoms, 100 k-points): 19 s (1 k-point for the optics, 13 empty bands) and 12 min (36 empty bands) on 4 vCPUs (Intel Xeon).", "Together these used 78 vCPU-minutes."]}}